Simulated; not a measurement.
{"formula": "C18H30CdN4O6S2", "space_group": "P-1", "property": "electric field gradients and quadrupole couplings", "method": {"name": "r²SCAN+rVV10", "program": "dft", "known_error": "In our tests on 74 crystals, 83 quadrupole couplings of various elements lay typically 10% from the measured ones, and within 25% four times in five, though small ones can be far off."}, "notes": ["The gradients are for atoms at rest. Vzz is the tensor's principal value of largest size. A coupling is the size of eQVzz/h, for the isotope's tabulated quadrupole moment Q (Stone, IAEA, INDC(NDS)-0833, 2021). A site's number counts its element's sites in the structure's order.", "Our tests had no ²H, and no ¹⁴N in a molecule. Where water or a CH₃, NH₃ or NH₄ group turns, a measured coupling is an average, and can be far smaller.", "The remaining notes are on the crystal's structure and ground state.", "The gap in r²SCAN+rVV10 is typically 20 to 30% too narrow, by our tests."], "structure": {"cell": {"a": 8.255, "b": 8.385, "c": 8.432, "alpha": 88.03, "beta": 67.4, "gamma": 91.34}, "sites": [["N", "2i", 0.1271, 0.8856, 0.7283], ["N", "2i", 0.2277, 0.188, 0.8467], ["H", "2i", 0.0316, 0.6474, 0.7632], ["H", "2i", 0.0555, 0.9066, 0.6551], ["H", "2i", 0.0727, 0.3811, 0.8456], ["H", "2i", 0.1743, 0.3909, 0.9963], ["H", "2i", 0.1411, 0.5106, 0.4102], ["H", "2i", 0.1727, 0.1919, 0.6262], ["H", "2i", 0.2471, 0.6771, 0.6061], ["H", "2i", 0.2088, 0.6863, 0.8287], ["H", "2i", 0.2382, 0.2321, 0.3515], ["H", "2i", 0.301, 0.4319, 0.7747], ["H", "2i", 0.3324, 0.1629, 0.8781], ["H", "2i", 0.3518, 0.9493, 0.5058], ["H", "2i", 0.3863, 0.9296, 0.7009], ["H", "2i", 0.3998, 0.2158, 0.5846], ["H", "2i", 0.4825, 0.1742, 0.0874], ["Cd", "1a", 0, 0, 0], ["C", "2i", 0.1556, 0.714, 0.7314], ["C", "2i", 0.1923, 0.3577, 0.8672], ["C", "2i", 0.2486, 0.4855, 0.2917], ["C", "2i", 0.2771, 0.1508, 0.6653], ["C", "2i", 0.2971, 0.9736, 0.6426], ["C", "2i", 0.305, 0.3285, 0.2586], ["C", "2i", 0.3289, 0.6084, 0.173], ["C", "2i", 0.4422, 0.296, 0.1095], ["C", "2i", 0.4711, 0.5802, 0.0154], ["O", "2i", 0.1042, 0.7937, 0.3854], ["O", "2i", 0.1987, 0.8518, 0.0764], ["O", "2i", 0.4006, 0.9031, 0.218], ["S", "2i", 0.2513, 0.8056, 0.2195]], "relaxed_in": "r²SCAN+rVV10", "starting_structure": "a measured one from the Crystallography Open Database"}, "values": {"sites": {"N1": {"Vzz_1e21_V_per_m2": -7.81, "asymmetry": 0.19, "Vzz_axis": "at 64° to the line to its nearest atom, an H", "isotope": "14N", "quadrupole_coupling_size_MHz": 3.86, "highest_NQR_line_MHz": 3.08}, "N2": {"Vzz_1e21_V_per_m2": -7.73, "asymmetry": 0.25, "Vzz_axis": "at 63° to the line to its nearest atom, an H", "isotope": "14N", "quadrupole_coupling_size_MHz": 3.82, "highest_NQR_line_MHz": 3.11}, "H1": {"Vzz_1e21_V_per_m2": 2.82, "asymmetry": 0.07, "isotope": "2H", "quadrupole_coupling_size_MHz": 0.195, "highest_NQR_line_MHz": 0.149}, "H2": {"Vzz_1e21_V_per_m2": 3.43, "asymmetry": 0.13, "isotope": "2H", "quadrupole_coupling_size_MHz": 0.237, "highest_NQR_line_MHz": 0.186}, "H3": {"Vzz_1e21_V_per_m2": 2.75, "asymmetry": 0.06, "isotope": "2H", "quadrupole_coupling_size_MHz": 0.19, "highest_NQR_line_MHz": 0.145}, "H4": {"Vzz_1e21_V_per_m2": 2.82, "asymmetry": 0.05, "isotope": "2H", "quadrupole_coupling_size_MHz": 0.195, "highest_NQR_line_MHz": 0.149}, "H5": {"Vzz_1e21_V_per_m2": 2.88, "asymmetry": 0.04, "isotope": "2H", "quadrupole_coupling_size_MHz": 0.199, "highest_NQR_line_MHz": 0.151}, "H6": {"Vzz_1e21_V_per_m2": 2.57, "asymmetry": 0.06, "isotope": "2H", "quadrupole_coupling_size_MHz": 0.178, "highest_NQR_line_MHz": 0.136}, "H7": {"Vzz_1e21_V_per_m2": 2.69, "asymmetry": 0.07, "isotope": "2H", "quadrupole_coupling_size_MHz": 0.186, "highest_NQR_line_MHz": 0.142}, "H8": {"Vzz_1e21_V_per_m2": 2.73, "asymmetry": 0.06, "isotope": "2H", "quadrupole_coupling_size_MHz": 0.189, "highest_NQR_line_MHz": 0.144}, "H9": {"Vzz_1e21_V_per_m2": 2.87, "asymmetry": 0.04, "isotope": "2H", "quadrupole_coupling_size_MHz": 0.199, "highest_NQR_line_MHz": 0.151}, "H10": {"Vzz_1e21_V_per_m2": 2.67, "asymmetry": 0.07, "isotope": "2H", "quadrupole_coupling_size_MHz": 0.184, "highest_NQR_line_MHz": 0.142}, "H11": {"Vzz_1e21_V_per_m2": 3.26, "asymmetry": 0.12, "isotope": "2H", "quadrupole_coupling_size_MHz": 0.225, "highest_NQR_line_MHz": 0.176}, "H12": {"Vzz_1e21_V_per_m2": 2.56, "asymmetry": 0.05, "isotope": "2H", "quadrupole_coupling_size_MHz": 0.177, "highest_NQR_line_MHz": 0.135}, "H13": {"Vzz_1e21_V_per_m2": 2.64, "asymmetry": 0.05, "isotope": "2H", "quadrupole_coupling_size_MHz": 0.182, "highest_NQR_line_MHz": 0.139}, "H14": {"Vzz_1e21_V_per_m2": 2.65, "asymmetry": 0.06, "isotope": "2H", "quadrupole_coupling_size_MHz": 0.183, "highest_NQR_line_MHz": 0.14}, "H15": {"Vzz_1e21_V_per_m2": 2.75, "asymmetry": 0.07, "isotope": "2H", "quadrupole_coupling_size_MHz": 0.19, "highest_NQR_line_MHz": 0.146}, "Cd": {"Vzz_1e21_V_per_m2": 11.8, "asymmetry": 0.6}, "C1": {"Vzz_1e21_V_per_m2": 2.69, "asymmetry": 0.09}, "C2": {"Vzz_1e21_V_per_m2": 2.58, "asymmetry": 0.1}, "C3": {"Vzz_1e21_V_per_m2": 3.2, "asymmetry": 0.06}, "C4": {"Vzz_1e21_V_per_m2": 2.57, "asymmetry": 0.27}, "C5": {"Vzz_1e21_V_per_m2": 2.66, "asymmetry": 0.33}, "C6": {"Vzz_1e21_V_per_m2": 3.1, "asymmetry": 0.21}, "C7": {"Vzz_1e21_V_per_m2": -2.06, "asymmetry": 0.63}, "C8": {"Vzz_1e21_V_per_m2": 3.39, "asymmetry": 0.32}, "C9": {"Vzz_1e21_V_per_m2": 2.49, "asymmetry": 0.3}, "O1": {"Vzz_1e21_V_per_m2": 12.1, "asymmetry": 0.21, "isotope": "17O", "quadrupole_coupling_size_MHz": 7.47, "highest_NQR_line_MHz": 2.22}, "O2": {"Vzz_1e21_V_per_m2": 13.1, "asymmetry": 0.18, "isotope": "17O", "quadrupole_coupling_size_MHz": 8.11, "highest_NQR_line_MHz": 2.42}, "O3": {"Vzz_1e21_V_per_m2": 12.1, "asymmetry": 0.19, "isotope": "17O", "quadrupole_coupling_size_MHz": 7.48, "highest_NQR_line_MHz": 2.23}, "S": {"Vzz_1e21_V_per_m2": 1.11, "asymmetry": 0.78, "isotope": "33S", "quadrupole_coupling_size_MHz": 1.86, "highest_NQR_line_MHz": 1.02}}}, "ground_state": {"method": "r²SCAN+rVV10", "program": "dft", "energy_above_hull_meV_per_atom": 168, "magnetic_order": "none"}, "notes_on_the_results": {"notes": ["By Löwdin's projections, N1's p orbital along the axis of Vzz holds 1.68 electrons, and the two across it 1.21 each on average; N2's p orbital along the axis of Vzz holds 1.68 electrons, and the two across it 1.21 each on average. These counts move charge from anions to cations, so they compare only between sites with like neighbours, and to about 0.03 electron. In our tests such counts followed large changes of a gradient, but not always those of about 10%.", "The remaining notes are on the crystal's structure and ground state.", "Its volume ends 5% smaller than in the measured structure from which it began. The calculation leaves out thermal and zero-point expansion."]}, "run_times": {"this_property": ["r²SCAN+rVV10 single point with electric field gradients (61 atoms, 80 k-points): 22 s on 16 vCPUs (AMD EPYC).", "r²SCAN+rVV10 single point (61 atoms, 80 k-points): 51 s on 16 vCPUs (AMD EPYC).", "Together these used 19 vCPU-minutes."]}}